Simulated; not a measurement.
{"formula": "C18H12N2O4", "space_group": "P-1", "property": "electric field gradients and quadrupole couplings", "method": {"name": "r²SCAN+rVV10", "program": "dft", "known_error": "In our tests on 74 crystals, 83 quadrupole couplings of various elements lay typically 10% from the measured ones, and within 25% four times in five, though small ones can be far off."}, "notes": ["The gradients are for atoms at rest. Vzz is the tensor's principal value of largest size. A coupling is the size of eQVzz/h, for the isotope's tabulated quadrupole moment Q (Stone, IAEA, INDC(NDS)-0833, 2021). A site's number counts its element's sites in the structure's order.", "Our tests had no ²H, and no ¹⁴N in a molecule. Where water or a CH₃, NH₃ or NH₄ group turns, a measured coupling is an average, and can be far smaller.", "The remaining notes are on the crystal's structure and ground state.", "In a crystal of molecules, the gap in r²SCAN+rVV10 was typically 35 to 45% narrower than by G₀W₀ in our tests."], "caution": "Some of these results are doubtful; see the notes after them.", "structure": {"cell": {"a": 5.629, "b": 6.945, "c": 10.095, "alpha": 105.07, "beta": 105.59, "gamma": 94.86}, "sites": [["C", "2i", 0.0179, 0.2796, 0.0856], ["C", "2i", 0.0586, 0.3378, 0.2417], ["C", "2i", 0.081, 0.8314, 0.2111], ["C", "2i", 0.1549, 0.2692, 0.8784], ["C", "2i", 0.206, 0.324, 0.0267], ["C", "2i", 0.2187, 0.8212, 1.004], ["C", "2i", 0.2677, 0.878, 0.1521], ["C", "2i", 0.3119, 0.284, 0.5235], ["C", "2i", 0.3598, 0.4555, 0.47], ["H", "2i", 0.1177, 0.875, 0.3268], ["H", "2i", 0.2485, 0.5691, 0.505], ["H", "2i", 0.2983, 0.3043, 0.8312], ["H", "2i", 0.3604, 0.8547, 0.9552], ["H", "2i", 0.3892, 0.402, 0.0969], ["H", "2i", 0.4504, 0.9583, 0.2221], ["O", "2i", 0.1015, 0.6623, 0.6988], ["O", "2i", 0.3068, 0.3935, 0.3177], ["N", "2i", 0.2825, 0.1472, 0.5654]], "relaxed_in": "r²SCAN+rVV10", "starting_structure": "a measured one from the Crystallography Open Database"}, "values": {"sites": {"C1": {"Vzz_1e21_V_per_m2": -1.91, "asymmetry": 0.91}, "C2": {"Vzz_1e21_V_per_m2": -3.93, "asymmetry": 0.65}, "C3": {"Vzz_1e21_V_per_m2": 3.61, "asymmetry": 0.01}, "C4": {"Vzz_1e21_V_per_m2": 3.1, "asymmetry": 0.05}, "C5": {"Vzz_1e21_V_per_m2": 3.23, "asymmetry": 0.17}, "C6": {"Vzz_1e21_V_per_m2": 3.28, "asymmetry": 0.15}, "C7": {"Vzz_1e21_V_per_m2": 3.16, "asymmetry": 0.02}, "C8": {"Vzz_1e21_V_per_m2": -3.29, "asymmetry": 0.08}, "C9": {"Vzz_1e21_V_per_m2": 3.35, "asymmetry": 0.93}, "H1": {"Vzz_1e21_V_per_m2": 2.81, "asymmetry": 0.04, "isotope": "2H", "quadrupole_coupling_size_MHz": 0.194, "highest_NQR_line_MHz": 0.148}, "H2": {"Vzz_1e21_V_per_m2": 2.49, "asymmetry": 0.03, "isotope": "2H", "quadrupole_coupling_size_MHz": 0.172, "highest_NQR_line_MHz": 0.131}, "H3": {"Vzz_1e21_V_per_m2": 2.88, "asymmetry": 0.05, "isotope": "2H", "quadrupole_coupling_size_MHz": 0.199, "highest_NQR_line_MHz": 0.152}, "H4": {"Vzz_1e21_V_per_m2": 2.87, "asymmetry": 0.04, "isotope": "2H", "quadrupole_coupling_size_MHz": 0.199, "highest_NQR_line_MHz": 0.151}, "H5": {"Vzz_1e21_V_per_m2": 2.87, "asymmetry": 0.05, "isotope": "2H", "quadrupole_coupling_size_MHz": 0.199, "highest_NQR_line_MHz": 0.152}, "H6": {"Vzz_1e21_V_per_m2": 2.82, "asymmetry": 0.06, "isotope": "2H", "quadrupole_coupling_size_MHz": 0.195, "highest_NQR_line_MHz": 0.149}, "O1": {"Vzz_1e21_V_per_m2": -14.3, "asymmetry": 0.01, "isotope": "17O", "quadrupole_coupling_size_MHz": 8.88, "highest_NQR_line_MHz": 2.66}, "O2": {"Vzz_1e21_V_per_m2": 17.2, "asymmetry": 0.49, "isotope": "17O", "quadrupole_coupling_size_MHz": 10.6, "highest_NQR_line_MHz": 3.05}, "N": {"Vzz_1e21_V_per_m2": -8.79, "asymmetry": 0.12, "Vzz_axis": "towards a neighbouring C", "isotope": "14N", "quadrupole_coupling_size_MHz": 4.35, "highest_NQR_line_MHz": 3.39}}}, "ground_state": {"method": "r²SCAN+rVV10", "program": "dft", "energy_above_hull_meV_per_atom": 294, "magnetic_order": "none"}, "notes_on_the_results": {"notes": ["By Löwdin's projections, N's p orbital along the axis of Vzz holds 1.49 electrons, and the two across it 1.08 each on average. These counts move charge from anions to cations, so they compare only between sites with like neighbours, and to about 0.03 electron. In our tests such counts followed large changes of a gradient, but not always those of about 10%.", "Where the asymmetry is near 1, Vzz's sign and axis say little.", "The remaining notes are on the crystal's structure and ground state.", "Its volume ends 8% smaller than in the measured structure from which it began. The calculation leaves out thermal and zero-point expansion."]}, "run_times": {"this_property": ["r²SCAN+rVV10 single point with electric field gradients (36 atoms, 140 k-points): 15 s on 16 vCPUs (AMD EPYC).", "r²SCAN+rVV10 single point (36 atoms, 140 k-points): 17 s on 16 vCPUs (AMD EPYC).", "Together these used 8.5 vCPU-minutes."]}}